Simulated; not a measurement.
{"formula": "Ba2InSbO6", "space_group": "Fm-3m", "property": "Raman spectrum", "method": {"name": "harmonic modes at Γ, from force constants, Born charges and Raman tensors by perturbation theory in r²SCAN, with Placzek's formula for a powder's areas at 532 nm and 300 K, off resonance", "program": "The DFT code, with our own scripts for the modes, their symmetries and their areas", "known_error": "In our tests on 40 insulators, half of 110 measured Raman lines were met within 1.4%, and nine in ten within 7%; the line of largest area was the one that is measured strongest in 8 of 10 crystals (whose spectra we took from memory), and no efficiency was set against a measured one."}, "notes": ["Strongest means of largest area. Widths aren't calculated, and a narrow line may stand taller.", "Only a few kinds of bond are examined in naming a mode's motion, so it may also stretch others.", "The values leave out spin–orbit coupling.", "The remaining notes are on the crystal's structure and ground state.", "The gap of an oxide of Zn, Cd, In or tetravalent Sn in r²SCAN is often half the real one."], "caution": "Some of these results are doubtful; see the notes after them.", "values": {"lines_allowed_by_symmetry": 4, "strongest_line_cm-1": 750, "strongest_line_percent_of_area": 77, "strongest_line_efficiency_1e-9_per_cm_per_sr": 160, "total_efficiency_1e-9_per_cm_per_sr": 200, "lines": [{"frequency_cm-1": 114, "symmetry": "T2g", "area_percent_of_strongest": 6, "kinetic_energy_and_motion": "Ba 100%"}, {"frequency_cm-1": 352, "symmetry": "T2g", "area_percent_of_strongest": "<1", "kinetic_energy_and_motion": "O 100%"}, {"frequency_cm-1": 493, "symmetry": "Eg", "area_percent_of_strongest": 24, "kinetic_energy_and_motion": "O 100%; stretches Sb–O"}, {"frequency_cm-1": 750, "symmetry": "A1g", "area_percent_of_strongest": 100, "kinetic_energy_and_motion": "O 100%; stretches Sb–O"}], "optical_modes_by_where_symmetry_allows_them": {"Raman": "A1g + Eg + 2T2g", "infrared": "4T1u", "neither Raman nor infrared": "T1g + T2u"}, "mean_electronic_permittivity": 4.27}, "structure": {"cell": {"a": 8.291}, "sites": [["Ba", "8c", 0.25, 0.25, 0.25], ["In", "4a", 0, 0, 0], ["Sb", "4b", 0.5, 0.5, 0.5], ["O", "24e", 0.26, 0, 0]], "relaxed_in": "r²SCAN", "starting_structure": "a calculated one from the Materials Cloud three-dimensional crystals database, as copied in the data set Massive Atomic Diversity"}, "ground_state": {"method": "r²SCAN", "program": "dft", "energy_above_hull_meV_per_atom": 0, "magnetic_order": "none"}, "notes_on_the_results": {"notes": ["In the vibration at 750 cm⁻¹, with the largest move of an atom taken as 0.1 Å, the first-order changes of length include +0.10 Å for Sb–O (1.99 Å long) and −0.10 Å for In–O (2.16 Å long).", "With a least direct gap of only 1.66 eV in r²SCAN, the Raman strengths are rough, and in our test a gap of 1.2 eV gave ZnO the wrong strongest line. They grow fast as a gap narrows, so any error in the gap shows in them, and a laser of 2.33 eV that is near the real gap, or above it, gives other strengths, by resonance.", "A separate calculation of its harmonic spectrum, by frozen waves, found no imaginary mode at its own wavevectors."]}, "run_times": {"this_property": ["r²SCAN DFPT Γ-point phonons, permittivity and Born charges with their ground state (10 atoms, 5×5×5 k-mesh, further k-points of its own for the field's response): 25 s on 16 vCPUs (AMD EPYC).", "r²SCAN DFPT Raman tensors and χ⁽²⁾ with their ground state (10 atoms, 4×4×4 k-mesh, 7×7×7 k-mesh for the density and further k-points of its own for the field's response): 66 s on 16 vCPUs (AMD EPYC).", "Together these used 24 vCPU-minutes."]}}